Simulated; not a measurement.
{"formula": "Tl2AgTaS4", "space_group": "P2_1/c", "property": "band gap under pressure", "method": {"name": "r²SCAN+rVV10, from cells of slightly less and more volume with the shape and atoms relaxed, at 0 K", "program": "dft", "known_error": "In our tests of r²SCAN on nine mostly stiff crystals without moments, the gap's dE/d ln V was on average 1.0 eV from the measured one and its dE/dP 7 meV per GPa, though a soft crystal's error per GPa can be many times that."}, "notes": ["The slopes leave out spin–orbit coupling, which can change them.", "The remaining notes are on the crystal's structure and ground state.", "r²SCAN+rVV10 puts Cu's and Ag's filled d levels too high, so such a compound's gap is typically 0.6 to 1.1 eV too narrow, and can close."], "structure": {"cell": {"a": 7.923, "b": 10.413, "c": 12.715, "beta": 127.73}, "sites": [["Tl", "4e", 0.0979, 0.2261, 0.4916], ["Tl", "4e", 0.1577, 0.5037, 0.7705], ["Ag", "4e", 0.4033, 0.51, 0.2819], ["Ta", "4e", 0.4274, 0.7263, 0.5452], ["S", "4e", 0.2169, 0.5691, 0.5332], ["S", "4e", 0.2189, 0.191, 0.7817], ["S", "4e", 0.3122, 0.5778, 0.06], ["S", "4e", 0.385, 0.7363, 0.3521]], "relaxed_in": "r²SCAN+rVV10", "starting_structure": "a measured one from the Crystallography Open Database"}, "values": {"gap_slope_with_pressure_meV_per_GPa": -69.4, "gap_slope_with_log_volume_eV": 2.12, "least_direct_gap_slope_with_log_volume_eV": 1.98, "hydrostatic_bulk_modulus_GPa": 30.6}, "ground_state": {"method": "r²SCAN+rVV10", "program": "dft", "energy_above_hull_meV_per_atom": 0, "band_gap_eV": 2.22, "band_gap_with_spin_orbit_eV": 2.18, "magnetic_order": "none"}, "notes_on_the_results": {"notes": ["With 2% less and more volume (steps of 0.02 in ln V), and the shape and atoms relaxed, the pressure changes by +0.64 and −0.58 GPa, which is a bulk modulus of 30.6 GPa. Each 1% of volume changes a by 0.40%, b by 0.26% and c by 0.38%, and the angles too.", "The r²SCAN+rVV10 gap changes by −44 meV when squeezed and by +40 meV when stretched, so dE/d ln V is 2.12 eV and dE/dP is −69.4 meV per GPa.", "The least direct gap changes by −42 meV when squeezed and by +37 meV when stretched, so its dE/d ln V is 1.98 eV and its dE/dP is −64.8 meV per GPa."]}, "run_times": {"this_property": ["r²SCAN+rVV10 relaxation in a fixed cell, 9 runs (32 atoms, 54 k-points): from 43 s (4 steps) to 2.4 min (5 steps) on 16 vCPUs, summing to 12 min.", "r²SCAN+rVV10 single point with band energies, 3 runs (32 atoms, 16 k-points): from 25 s (bands at 24 k-points) to 45 s (bands at 26 k-points) on 16 vCPUs (Intel Xeon), summing to 1.7 min.", "Together these used 3.7 vCPU-hours."]}}